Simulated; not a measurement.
{"formula": "ScRh2Al", "space_group": "P4/mmm", "property": "electric field gradients and quadrupole couplings", "method": {"name": "r²SCAN", "program": "dft", "known_error": "In our tests on 74 crystals, 83 quadrupole couplings of various elements lay typically 10% from the measured ones, and within 25% four times in five, though small ones can be far off."}, "notes": ["The gradients are for atoms at rest. Vzz is the tensor's principal value of largest size. A coupling is the size of eQVzz/h, for the isotope's tabulated quadrupole moment Q (Stone, IAEA, INDC(NDS)-0833, 2021)."], "caution": "Some of these results are doubtful; see the notes after them.", "structure": {"cell": {"a": 4.31, "c": 3.181}, "sites": [["Sc", "1a", 0, 0, 0], ["Rh", "2e", 0, 0.5, 0.5], ["Al", "1c", 0.5, 0.5, 0]], "relaxed_in": "r²SCAN", "starting_structure": "a calculated one from the Open Quantum Materials Database"}, "values": {"sites": {"Sc": {"Vzz_1e21_V_per_m2": 0.62, "asymmetry": 0.0, "isotope": "45Sc", "quadrupole_coupling_size_MHz": 3.31, "highest_NQR_line_MHz": 0.709}, "Rh": {"Vzz_1e21_V_per_m2": -6.07, "asymmetry": 0.46}, "Al": {"Vzz_1e21_V_per_m2": 0.96, "asymmetry": 0.0, "Vzz_axis": "along c", "isotope": "27Al", "quadrupole_coupling_size_MHz": 3.39, "highest_NQR_line_MHz": 1.02}}}, "ground_state": {"method": "r²SCAN", "program": "dft", "energy_above_hull_meV_per_atom": 23, "magnetic_order": "none"}, "notes_on_the_results": {"notes": ["By Löwdin's projections, Al's p orbital along the axis of Vzz holds 0.72 electrons, and the two across it 0.83 each on average. These counts move charge from anions to cations, so they compare only between sites with like neighbours, and to about 0.03 electron. In our tests an imbalance of under 0.2 electron followed the gradient poorly.", "At Sc and Rh, a coarser mesh of k-points may change the gradient by up to a quarter, or by 0.04 × 10²¹ V/m² where it is small.", "The remaining notes are on the crystal's structure and ground state.", "The crystal lies 23 meV per atom above another structure of this formula, one from the Materials Project in space group Fm-3m."]}, "run_times": {"this_property": ["r²SCAN single point with electric field gradients (4 atoms, 16,224 k-points): 12 s on 16 vCPUs (AMD EPYC).", "r²SCAN single point with electric field gradients (4 atoms, 6,656 k-points): 20 s on 4 vCPUs (Intel Xeon).", "r²SCAN single point (4 atoms, 3,388 k-points): 13 s on 4 vCPUs (Intel Xeon).", "Together these used 5.4 vCPU-minutes."]}}